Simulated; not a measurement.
{"formula": "Ni2PdBi4", "space_group": "C2/m", "property": "optical response and colour of a metal", "method": {"name": "r²SCAN", "program": "dft", "known_error": "In our tests on 21 metals, its reflectance near 633 nm missed the measured one by 4 percentage points in the median, but by 19 to 28 in copper, TiN and AuAl₂, and in an earlier test by 38 in VN."}, "notes": ["The spectrum is that of independent particles, without local fields or spin–orbit coupling. The free electrons' damping isn't calculated, but taken as 0.1 eV. The transitions between bands are smeared by 0.1 eV, and their lifetimes, which would smooth peaks and dips, are left out.", "A reflectance is a flat surface's at normal incidence, and the colour is that of its mirror reflection in daylight. They and ε are means over polarisations. The film is free-standing and has that mean ε, and the sunlight is AM1.5G. The sphere is far smaller than the wavelength, and a value for a range is a mean over photon energy.", "The lowest plasmon is taken as the first energy at which ε₁ rises through zero with an ε₂ under 2, or under 5 if that zero is sharp. The strongest peak of energy loss can lie far higher. Over 8 eV ε₁ often grazes zero, so the plasmon can be many eV wide, and another zero could have counted. Its energy hasn't been tested against measurement."], "structure": {"cell": {"a": 13.1, "b": 4.089, "c": 7.004, "beta": 121.25}, "sites": [["Ni", "4i", 0.2486, 0, 0.2549], ["Pd", "2a", 0, 0, 0], ["Bi", "4i", 0.1362, 0, 0.4801], ["Bi", "4i", 0.3642, 0, 0.0356]], "relaxed_in": "r²SCAN", "starting_structure": "a calculated one from the Alexandria database"}, "values": {"unscreened_plasma_energy_of_free_electrons_eV": 4.64, "least_unscreened_plasma_energy_over_polarisations_eV": 3.32, "polarisation_of_plasmon_and_onset": "in the direction in which the crystal conducts best", "lowest_plasmon_eV": 15.46, "interband_onset_eV": null, "reflectance_percent": {"450 nm": 57, "550 nm": 61, "633 nm": 64, "650 nm": 65}, "permittivity_at_633_nm": {"ε1": -9.4, "ε2": 21}, "interband_ε2": {"0.5 eV": 106, "0.75 eV": 65, "1 eV": 49, "1.25 eV": 37, "1.5 eV": 27, "2 eV": 20, "3 eV": 14, "5 eV": 5.7}, "plasmonic_quality_−ε1/ε2_at_633_nm": 0.45, "colour_CIELAB": {"L*": 82, "a*": 2, "b*": 3, "C*": 4}, "sunlight_absorbed_by_an_opaque_piece_percent": 33, "daylight_through_a_10_nm_film_percent": 23, "width_of_hyperbolic_range_eV": 0.0, "absorption_of_a_small_sphere_in_water_um2_per_um3": {"400 to 700 nm": 15, "700 to 1350 nm": 3.8}, "mean_interband_ε2_from_800_to_2500_nm": 52}, "ground_state": {"method": "r²SCAN", "program": "dft", "energy_above_hull_meV_per_atom": 18, "magnetic_order": "none"}, "notes_on_the_results": {"notes": ["The free electrons' plasma energy is 4.64 eV (5.5 along b, 4.8 at 5° from c and 3.3 nearly perpendicular to the bc plane). The plasmon is given for light polarised in the direction in which the crystal conducts best. With the transitions between bands, the lowest plasmon lies at 15.46 eV, where that polarisation's ε₁ rises through zero and ε₂, with the free electrons' part, is 0.74.", "For light polarised in the direction in which the crystal conducts best, the ε₂ of the transitions between bands is already over 1 at 0.3 eV, the lowest energy that is looked at, so no onset is given. A clear window, in which it stays under 1 just above the plasmon, is looked for only where the plasmon lies under 5 eV.", "At 633 nm, depending on the polarisation, the reflectance runs from 60 to 68%, a contrast of 8 points.", "The absorption of a small sphere of it in water has no strong, clear peak between 0.5 and 5 eV, but rises to 93 μm² per μm³ by 5 eV. The sphere's plasmon needs ε₁ near −3.5 and a small ε₂.", "From 0.34 eV to 0.41 eV, ε₁ is negative for one polarisation and positive for another. But to count as hyperbolic it has to be larger in size than ε₂ in both, and no such range is 0.05 eV wide. Within that stretch it comes nearest at 0.37 eV, where ε is −129 + 158i along b and 4.0 + 128i at 21° from a.", "The remaining notes are on the crystal's structure and ground state.", "Spin–orbit coupling takes the ground state's density of states at the Fermi level from 0.44 to 0.53 per eV per atom."]}, "run_times": {"this_property": ["r²SCAN single point with independent-particle optics (7 atoms, 384 k-points, 96-point k-mesh for the optics, 119 bands, k·p interpolation between the k-points): 1.8 min on 4 vCPUs (AMD EPYC)."]}}